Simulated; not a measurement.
{"formula": "AgAsSe2", "space_group": "R-3m", "property": "relaxed structure and ground state", "method": {"name": "revPBE+D3", "program": "dft", "in_general": "The crystal is relaxed with density functional theory in a plane-wave PAW code, using revPBE+D3, with spin. That is revPBE, a GGA functional, with the D3(BJ) correction for dispersion forces. DFT starts from a learned potential's guess (PET-MAD or PET-OMat) where that lies near the starting structure, and from the starting structure too where the guess goes far. A few collinear magnetic orders are tried wherever a moment survives, and the relaxation keeps the starting symmetry unless such an order lowers it. All this is at 0 K, for perfectly ordered crystals, without zero-point energy, spin–orbit coupling or a Hubbard U."}, "structure": {"cell": {"a": 3.842, "c": 19.133}, "sites": [["Ag", "3a", 0, 0, 0], ["As", "3b", 0, 0, 0.5], ["Se", "6c", 0, 0, 0.2465]], "relaxed_in": "revPBE+D3", "starting_structure": "a measured one from the Crystallography Open Database", "before_relaxation": {"space_group": "R-3m", "cell": {"a": 3.915, "c": 20.376}, "sites": [["Ag", "3a", 0, 0, 0], ["As", "3b", 0, 0, 0.5], ["Se", "6c", 0, 0, 0.24]]}}, "values": {"volume_Å3_per_atom": 20.38, "density_g_per_cm3": 6.94, "formation_energy_eV_per_atom": -0.098, "band_gap_eV": 0.0, "magnetic_order": "none"}, "measured": ["Measured at an unlisted temperature: a = 3.915 Å and c = 20.376 Å (Izvestiya Vysshikh Uchebnykh Zavedenii, Khimiya i Khimicheskaya Tekhnologiya 28, 7, 1985; COD 1509200). The relaxed volume is 9.6% smaller. In the measured cell, the relaxed fractional coordinates put every atom within 0.14 Å of its measured place."], "notes_on_the_results": {"notes": ["Relaxed AgAsSe₂: space group R-3m, 4 atoms in the primitive cell, 20.38 Å³ per atom, 6.94 g/cm³", "Neighbours: Ag has 6 Se at 2.77 Å [AgSe₆ octahedron]. As has 6 Se at 2.69 Å [AsSe₆ octahedron]. Se has 3 As at 2.69 Å and 3 Ag at 2.77 Å. The shortest Ag–Ag distance is 3.84 Å.", "Formation energy: −0.098 eV per atom, from fcc Ag (space group Fm-3m), grey As (space group R-3m) and trigonal Se (space group P3_121).", "Magnetism: no moments. No lower state came from starting with parallel spins.", "Band gap (revPBE+D3): none, as the valence and conduction bands overlap, by at least 0.18 eV. The density of states at the Fermi level, averaged over about 0.1 eV, is 0.12 per eV per atom."]}, "run_times": {"this_calculation": ["revPBE+D3 single point, 4 runs (4 atoms): from 2 s (500 k-points, light settings) to 7 s (500 k-points, spin-polarised, light settings) on 4 vCPUs, summing to 19 s.", "revPBE+D3 relaxation (4 atoms, 500 k-points, 6 steps): 21 s on 4 vCPUs (Intel Xeon).", "revPBE+D3 relaxation (4 atoms, 2,916 k-points, 5 steps): 21 s on 16 vCPUs (AMD EPYC).", "revPBE+D3 single point with band energies, 3 runs (4 atoms, 500 k-points): from 4 s (bands at 22 k-points) to 32 s (bands at 970 k-points) on 4 vCPUs, summing to 42 s.", "s-dftd3, D3 dispersion energies at several volumes (4 atoms): 1 s on 4 vCPUs (AMD EPYC).", "Together these used 11 vCPU-minutes."]}}